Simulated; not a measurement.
{"formula": "Ca3Ag2In", "space_group": "Cmmm", "property": "orbital make-up of the electronic states", "method": {"name": "r²SCAN, with Löwdin's projections of the states", "program": "our DFT code", "known_error": "In our tests on 61 crystals, our DFT code and VASP agreed within 0.05 eV on a centre and 1 point on a share nine times in ten, but another choice of orbitals often changes a share by 10 to 60% of itself, and typically moves a centre by 0.1 eV, or by 0.3 for an early metal's d and 0.7 for a metal's p."}, "notes": ["Our DFT code projects the states on free atoms' orbitals, made orthogonal by Löwdin's method, and our own script averages over energy, so counts and shares are approximate.", "A shell's centre is the mean energy of the middle 80% of its filled states, over all its element's atoms, and its marks are the means around their 10% and 90% points. Its count includes its share of the bonds, so a formally empty shell has one too.", "Energies are from the Fermi level, and states are counted down to −12 eV, or −17 for In 5s and In 5p. A shell may have gaps between its marks, so its centre is a mean and needn't be a level. Weight in a distant band can pull a mark far out, and the centre too.", "Densities of states are of both spins, and are converged to about 5%, except beside narrow peaks and in dips. Those at the Fermi level are averaged over about 0.1 eV, so beside a steep edge they take in its tail.", "The rest of the states lies in shells that aren't named, such as most elements' outer s, or in no orbital, as between the atoms. Most metals' empty p shells aren't projected on, so their neighbours' counts and shares take in part of that weight.", "The empty d shell of Ca is projected on for the shares, and not for the counts.", "The d shell of Ca is wide enough to take in part of the neighbours' states, so its weight at the Fermi level can be too high.", "These states are calculated without spin–orbit coupling, which would split In 5p."], "structure": {"cell": {"a": 5.342, "b": 15.901, "c": 3.688}, "sites": [["Ca", "2a", 0, 0, 0], ["Ca", "4i", 0, 0.3286, 0], ["Ag", "4j", 0, 0.1605, 0.5], ["In", "2c", 0.5, 0, 0.5]], "relaxed_in": "r²SCAN", "starting_structure": "a calculated one from the Alexandria database"}, "values": {"filled_shells": {"Ag 4d": {"electrons_per_atom": 9.9, "centre_eV": -4.86, "lower_mark_eV": -5.1, "upper_mark_eV": -4.6}, "In 5s": {"electrons_per_atom": 1.6, "centre_eV": -5.14, "lower_mark_eV": -6.5, "upper_mark_eV": -2.3}, "In 5p": {"electrons_per_atom": 3.2, "centre_eV": -1.27, "lower_mark_eV": -3.8, "upper_mark_eV": -0.3}}, "states_at_the_fermi_level_per_eV_per_atom": 0.49, "mean_states_per_eV_per_atom_in_ranges_from_the_fermi_level": {"−1.5 to 0 eV": 0.48, "−0.3 to 0 eV": 0.58, "0 to 0.3 eV": 0.44, "0 to 1.5 eV": 0.5}, "shares_at_the_fermi_level_percent": {"Ca 3d": 46, "In 5p": 22, "Ag 4d": 2, "In 5s": 1, "the rest": 29}, "states_at_the_fermi_level_per_eV_per_atom_of_its_element": {"Ca 3d": 0.44, "Ag 4d": 0.026, "In 5s": 0.036, "In 5p": 0.65}}, "ground_state": {"method": "r²SCAN", "program": "our DFT code", "energy_above_hull_meV_per_atom": 20, "magnetic_order": "none"}, "notes_on_the_results": {"notes": ["Within 1.5 eV of the Fermi level the density of states, per eV and atom and averaged over about 0.1 eV, is highest (0.74) at −0.50 eV. Within 1.5 eV of the Fermi level it is lowest (0.27) at −1.35 eV."]}, "run_times": {"this_property": ["Our DFT code, r²SCAN single point with density of states, 2 runs (6 atoms, 490 k-points, 3,042-point k-mesh for the density of states): 20 to 21 s each on 16 vCPUs (AMD EPYC).", "Of these, the runs added for the analysis of the shells (methods run: r²SCAN) used 5.6 vCPU-minutes.", "Of these, the runs added for the analysis of the Fermi level (methods run: r²SCAN) used 5.3 vCPU-minutes.", "A calculation may also rest on runs that weren't added for it."]}}